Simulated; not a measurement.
{"formula": "BaAl2Si2", "space_group": "Pnma", "property": "plasma frequency and Fermi velocity", "method": {"name": "r²SCAN", "program": "The DFT code and BoltzTraP2 26.3.1", "known_error": "In our tests on 28 metals, its plasma frequencies missed the measured ones by 13% in the median and were mostly too high, most of all in the magnets Fe and FeSn, at 1.7 and 2.6 times the measured."}, "notes": ["BoltzTraP2 interpolated the bands from 1414 irreducible k-points. The sums over the Fermi surface are at 300 K, without spin–orbit coupling. The plasma frequency is Drude's, unscreened. All electrons are taken to have one mean free path λ, which isn't calculated. Correlations that make electrons heavier are left out."], "caution": "Some of these results are doubtful; see the notes after them.", "structure": {"cell": {"a": 10.155, "b": 4.235, "c": 10.898}, "sites": [["Ba", "4c", 0.2477, 0.25, 0.1751], ["Al", "4c", 0.0408, 0.25, 0.8824], ["Al", "4c", 0.1005, 0.25, 0.4528], ["Si", "4c", 0.3539, 0.25, 0.4589], ["Si", "4c", 0.477, 0.25, 0.844]], "relaxed_in": "r²SCAN", "starting_structure": "a measured one from the Crystallography Open Database"}, "values": {"plasma_frequency_eV": 0.98, "rms_fermi_velocity_1e5_m_per_s": 3.56, "resistivity_times_mean_free_path_1e-16_ohm_m2": 192, "lowest_plasma_frequency_eV": 0.58, "highest_plasma_frequency_eV": 1.32, "resistivity_times_mean_free_path_along_best_axis_1e-16_ohm_m2": 113, "resistivity_times_mean_free_path_along_worst_axis_1e-16_ohm_m2": 434}, "ground_state": {"method": "r²SCAN", "program": "dft", "energy_above_hull_meV_per_atom": 0, "magnetic_order": "none"}, "notes_on_the_results": {"notes": ["The plasma frequency is 1.32 eV along b, 0.89 along a and 0.58 along c, with a root mean square of 0.98.", "The resistivity times λ is 113 × 10⁻¹⁶ Ω m² along b, 223 along a and 434 along c, with a harmonic mean of 192.", "In this method it has few carriers, whose number rests on a slight overlap of the bands, so these figures are only rough."]}, "run_times": {"this_property": ["r²SCAN single point with band energies, 9 runs (20 atoms, 96 k-points): from 10 s (bands at 96 k-points) to 3.3 min (bands at 1,414 k-points) on 16 vCPUs, summing to 6.2 min.", "BoltzTraP2, band interpolation and Boltzmann transport, 5 runs (20 atoms, 8 bands): from 2 s (46 irreducible k-points) to 7 s (1,414 irreducible k-points) on 4 vCPUs (AMD EPYC), summing to 15 s.", "Together these used 1.7 vCPU-hours."]}}